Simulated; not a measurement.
{"formula": "ScHf3Ni12", "space_group": "P4/mmm", "property": "orbital make-up of the electronic states", "method": {"name": "r²SCAN, with Löwdin's projections of the states", "program": "our DFT code", "known_error": "In our tests on 61 crystals, our DFT code and VASP agreed within 0.05 eV on a centre and 1 point on a share nine times in ten, but another choice of orbitals often changes a share by 10 to 60% of itself, and typically moves a centre by 0.1 eV, or by 0.3 for an early metal's d and 0.7 for a metal's p."}, "notes": ["Our DFT code projects the states on free atoms' orbitals, made orthogonal by Löwdin's method, and our own script averages over energy, so counts and shares are approximate.", "A shell's centre is the mean energy of the middle 80% of its filled states, over all its element's atoms, and its marks are the means around their 10% and 90% points. Its count includes its share of the bonds, so a formally empty shell has one too.", "Energies are from the Fermi level, and states are counted down to −12 eV, or −17 for Sc 3d and Hf 5d. A shell may have gaps between its marks, so its centre is a mean and needn't be a level. Weight in a distant band can pull a mark far out, and the centre too.", "Densities of states are of both spins, and are converged to about 5%, except beside narrow peaks and in dips. Those at the Fermi level are averaged over about 0.1 eV, so beside a steep edge they take in its tail.", "The rest of the states lies in shells that aren't named, such as most elements' outer s, or in no orbital, as between the atoms. Most metals' empty p shells aren't projected on, so their neighbours' counts and shares take in part of that weight.", "The d shell of Sc is wide enough to take in part of the neighbours' states, so its weight in the filled states and at the Fermi level can be too high.", "These states are calculated without spin–orbit coupling, which would split Hf 5d."], "structure": {"cell": {"a": 3.684, "c": 14.763}, "sites": [["Sc", "1a", 0, 0, 0], ["Hf", "1b", 0, 0, 0.5], ["Hf", "2g", 0, 0, 0.2477], ["Ni", "1c", 0.5, 0.5, 0], ["Ni", "1d", 0.5, 0.5, 0.5], ["Ni", "2h", 0.5, 0.5, 0.251], ["Ni", "4i", 0, 0.5, 0.1251], ["Ni", "4i", 0, 0.5, 0.375]], "relaxed_in": "r²SCAN", "starting_structure": "a calculated one from the Alexandria database"}, "values": {"filled_shells": {"Sc 3d": {"electrons_per_atom": 2.1, "centre_eV": -2.46, "lower_mark_eV": -4.2, "upper_mark_eV": -0.8}, "Hf 5d": {"electrons_per_atom": 3.3, "centre_eV": -3.2, "lower_mark_eV": -4.9, "upper_mark_eV": -1.1}, "Ni 3d": {"electrons_per_atom": 8.9, "centre_eV": -1.91, "lower_mark_eV": -3.5, "upper_mark_eV": -0.7}}, "states_at_the_fermi_level_per_eV_per_atom": 0.23, "mean_states_per_eV_per_atom_in_ranges_from_the_fermi_level": {"−1.5 to 0 eV": 1.81, "−0.3 to 0 eV": 0.79, "0 to 0.3 eV": 0.089, "0 to 1.5 eV": 0.45}, "shares_at_the_fermi_level_percent": {"Ni 3d": 81, "Hf 5d": 5, "Sc 3d": 1, "the rest": 12}, "states_at_the_fermi_level_per_eV_per_atom_of_its_element": {"Sc 3d": 0.054, "Hf 5d": 0.061, "Ni 3d": 0.24}}, "ground_state": {"method": "r²SCAN", "program": "our DFT code", "energy_above_hull_meV_per_atom": 16, "magnetic_order": "none"}, "notes_on_the_results": {"notes": ["Within 1.5 eV of the Fermi level the density of states, per eV and atom and averaged over about 0.1 eV, is highest (2.98) at −1.30 eV. Within 1.5 eV of the Fermi level it is lowest (0.035) at +0.60 eV."]}, "run_times": {"this_property": ["Our DFT code, r²SCAN single point with density of states (16 atoms, 300 k-points, 1,620-point k-mesh for the density of states): 29 s on 16 vCPUs (AMD EPYC)."]}}